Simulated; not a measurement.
{"formula": "Ru5Zn2B4", "space_group": "Pbam", "property": "optical response and colour of a metal", "method": {"name": "r²SCAN", "program": "dft", "known_error": "In our tests on 21 metals, its reflectance near 633 nm missed the measured one by 4 percentage points in the median, but by 19 to 28 in copper, TiN and AuAl₂, and in an earlier test by 38 in VN."}, "notes": ["The spectrum is that of independent particles, without local fields or spin–orbit coupling. The free electrons' damping isn't calculated, but taken as 0.1 eV. The transitions between bands are smeared by 0.1 eV, and their lifetimes, which would smooth peaks and dips, are left out.", "A reflectance is a flat surface's at normal incidence, and the colour is that of its mirror reflection in daylight. They and ε are means over polarisations. The film is free-standing and has that mean ε, and the sunlight is AM1.5G. The sphere is far smaller than the wavelength, and a value for a range is a mean over photon energy.", "The lowest plasmon is taken as the first energy at which ε₁ rises through zero with an ε₂ under 2, or under 5 if that zero is sharp. The strongest peak of energy loss can lie far higher. Over 8 eV ε₁ often grazes zero, so the plasmon can be many eV wide, and another zero could have counted. Its energy hasn't been tested against measurement."], "values": {"unscreened_plasma_energy_of_free_electrons_eV": 3.08, "least_unscreened_plasma_energy_over_polarisations_eV": 2.69, "polarisation_of_plasmon_and_onset": "along c", "lowest_plasmon_eV": 23.46, "interband_onset_eV": null, "reflectance_percent": {"450 nm": 48, "550 nm": 50, "633 nm": 52, "650 nm": 52}, "permittivity_at_633_nm": {"ε1": 9.6, "ε2": 23}, "interband_ε2": {"0.5 eV": 37, "0.75 eV": 21, "1 eV": 20, "1.25 eV": 19, "1.5 eV": 20, "2 eV": 22, "3 eV": 17, "5 eV": 9.5}, "colour_CIELAB": {"L*": 76, "a*": 1, "b*": 2, "C*": 2}, "sunlight_absorbed_by_an_opaque_piece_percent": 49, "daylight_through_a_10_nm_film_percent": 21, "width_of_hyperbolic_range_eV": 0.0, "absorption_of_a_small_sphere_in_water_um2_per_um3": {"400 to 700 nm": 11, "700 to 1350 nm": 4.1}, "mean_interband_ε2_from_800_to_2500_nm": 21}, "structure": {"cell": {"a": 8.274, "b": 9.964, "c": 2.92}, "sites": [["Ru", "2a", 0, 0, 0], ["Ru", "4g", 0.1238, 0.2671, 0], ["Ru", "4g", 0.1525, 0.5517, 0], ["Zn", "4h", 0.1288, 0.8093, 0.5], ["B", "4h", 0.0452, 0.4125, 0.5], ["B", "4h", 0.1504, 0.104, 0.5]], "relaxed_in": "r²SCAN", "starting_structure": "a guess, made by putting other elements into another crystal's structure, and relaxing or resizing it with learned potentials"}, "ground_state": {"method": "r²SCAN", "program": "dft", "energy_above_hull_meV_per_atom": 43, "magnetic_order": "none"}, "notes_on_the_results": {"notes": ["The free electrons' plasma energy is 3.08 eV (2.7 along a, 2.9 along b and 3.5 along c). The plasmon is given for light polarised along c, where the crystal conducts best. That polarisation's ε₁ first rises through zero at 0.69 eV, but with an ε₂ of 9.0 that is too damped to count as a plasmon. The lowest zero that is sharp, or has little loss, is the plasmon at 23.46 eV.", "Up to 8 eV, the mean ε₂ of the transitions between bands has a local peak of 23 at 1.9 eV. For light polarised along c, the ε₂ of the transitions between bands is already over 1 at 0.3 eV, the lowest energy that is looked at, so no onset is given. A clear window, in which it stays under 1 just above the plasmon, is looked for only where the plasmon lies under 5 eV.", "The absorption of a small sphere of it in water has no strong, clear peak between 0.5 and 5 eV, but rises to 43 μm² per μm³ by 5 eV. The sphere's plasmon needs ε₁ near −3.5 and a small ε₂.", "From 7.36 eV to 7.92 eV, ε₁ is negative for one polarisation and positive for another, and that is the widest of several such stretches. But to count as hyperbolic it has to be larger in size than ε₂ in both, and no such range is 0.05 eV wide. Within that stretch it comes nearest at 7.52 eV, where ε is 0.54 + 8.9i along a, −0.73 + 8.8i along b and 1.5 + 7.5i along c."]}, "run_times": {"this_property": ["r²SCAN single point with independent-particle optics (22 atoms, 264 k-points, 132-point k-mesh for the optics, 248 bands, k·p interpolation between the k-points): 2.4 min on 16 vCPUs (Intel Xeon)."]}}